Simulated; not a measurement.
{"formula": "Ba4RuCuZn2", "space_group": "P-6m2", "property": "Mössbauer parameters", "of": {"nucleus": "99Ru"}, "method": {"name": "r²SCAN+rVV10", "program": "dft", "known_error": "In our tests its isomer shifts missed 11 measured ones by 0.06 mm/s on average, of a range of 1.9."}, "notes": ["The parameters are for atoms at rest. Velocities are for the γ ray of 89.4 keV. The coupling is eQVzz, for the excited level's tabulated quadrupole moment Q of +231 mb (Stone, IAEA, INDC(NDS)-0833, 2021).", "The isomer shift is against Ru metal, from the density at the nucleus by a straight line that is fitted to the measured shifts of 11 sites. Four of those are complex ions, which we calculated in salts of our own choice. We haven't compared this nucleus's calculated couplings with measured ones."], "values": {"sites": {"Ru": {"isomer_shift_mm_per_s": -0.11, "quadrupole_coupling_mm_per_s": 0.35, "Vzz_1e21_V_per_m2": 4.46, "asymmetry": 0, "Vzz_axis": "along c"}}}, "structure": {"cell": {"a": 4.419, "c": 17.015}, "sites": [["Ba", "2g", 0, 0, 0.3731], ["Ba", "2h", "1/3", "2/3", 0.1225], ["Ru", "1e", "2/3", "1/3", 0], ["Cu", "1f", "2/3", "1/3", 0.5], ["Zn", "1a", 0, 0, 0], ["Zn", "1d", "1/3", "2/3", 0.5]], "relaxed_in": "r²SCAN+rVV10", "starting_structure": "a calculated one from the Open Quantum Materials Database"}, "ground_state": {"method": "r²SCAN+rVV10", "program": "dft", "energy_above_hull_meV_per_atom": 74, "magnetic_order": "none"}, "notes_on_the_results": {"notes": ["By Löwdin's projections, Ru's d orbitals hold 7.84 electrons, and dxy + dx²−y² − (dxz + dyz)/2 − dz² is −0.12, with z along the axis of Vzz. These counts move charge from anions to cations, so they compare only between sites with like neighbours, and to about 0.03 electron. A positive imbalance makes Vzz more positive, but uneven p orbitals, which aren't counted, often outweigh it."]}, "run_times": {"this_property": ["r²SCAN+rVV10 single point with electric field gradients, 2 runs (8 atoms): 25 s (900 k-points) and 35 s (1,805 k-points) on 16 vCPUs (AMD EPYC).", "r²SCAN+rVV10 single point (8 atoms, 363 k-points): 51 s on 4 vCPUs (AMD EPYC).", "Together these used 19 vCPU-minutes."]}}